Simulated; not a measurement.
{"formula": "Pb4(BO3)2(SO4)", "space_group": "P2_1/c", "property": "relaxed structure and ground state", "method": {"name": "r²SCAN", "program": "VASP 6.6.1", "in_general": "The crystal is relaxed with density functional theory in VASP, a plane-wave PAW code, using r²SCAN, a meta-GGA functional, with spin. DFT starts from a learned potential's guess (PET-MAD or PET-OMat) where that lies near the starting structure, and from the starting structure too where the guess goes far. A few collinear magnetic orders are tried wherever a moment survives, and the relaxation keeps the starting symmetry unless such an order lowers it. All this is at 0 K, for perfectly ordered crystals, without zero-point energy, spin–orbit coupling, a Hubbard U or long-range dispersion forces. VASP gives the energies, forces and stresses, and our own optimiser moves the atoms and the cell, with the stress corrected for the finite cutoff.", "caveats": ["Spin–orbit coupling, which is left out, may narrow this gap. In our tests on 186 insulators with lead, pooled over methods from PBE and r²SCAN to hybrids and G₀W₀, it took 0.3 eV off the gap in the median, and up to 1.4."]}, "structure": {"cell": {"a": 6.981, "b": 15.923, "c": 9.578, "beta": 109.67}, "sites": [["Pb", "4e", 0.0019, 0.1816, 0.4243], ["Pb", "4e", 0.1384, 0.0619, 0.7947], ["Pb", "4e", 0.35, 0.0685, 0.2013], ["Pb", "4e", 0.4533, 0.6717, 0.9112], ["B", "4e", 0.2045, 0.2447, 0.227], ["B", "4e", 0.2669, 0.5024, 1.0003], ["S", "4e", 0.2884, 0.6324, 0.5107], ["O", "4e", 0.0592, 0.2017, 0.7438], ["O", "4e", 0.0923, 0.5959, 0.505], ["O", "4e", 0.1818, 0.5092, 0.8476], ["O", "4e", 0.2325, 0.0676, 0.5737], ["O", "4e", 0.2573, 0.2443, 0.102], ["O", "4e", 0.2836, 0.1829, 0.3341], ["O", "4e", 0.2978, 0.7232, 0.5511], ["O", "4e", 0.3164, 0.6237, 0.365], ["O", "4e", 0.3893, 0.5669, 0.0761], ["O", "4e", 0.4563, 0.5896, 0.6282]], "relaxed_in": "r²SCAN", "starting_structure": "a measured one from the Crystallography Open Database", "before_relaxation": {"space_group": "P2_1/c", "cell": {"a": 6.936, "b": 15.878, "c": 9.605, "beta": 110.77}, "sites": [["Pb", "4e", 0.0065, 0.1779, 0.4249], ["Pb", "4e", 0.1447, 0.0603, 0.7964], ["Pb", "4e", 0.3497, 0.0714, 0.2047], ["Pb", "4e", 0.4379, 0.6756, 0.9053], ["B", "4e", 0.2041, 0.2479, 0.2257], ["B", "4e", 0.263, 0.5039, 0.9989], ["S", "4e", 0.2847, 0.6338, 0.512], ["O", "4e", 0.0576, 0.1973, 0.7388], ["O", "4e", 0.0853, 0.5986, 0.4966], ["O", "4e", 0.1791, 0.5066, 0.8438], ["O", "4e", 0.2309, 0.0648, 0.5754], ["O", "4e", 0.2607, 0.2471, 0.1042], ["O", "4e", 0.2796, 0.1848, 0.3329], ["O", "4e", 0.2956, 0.7232, 0.5596], ["O", "4e", 0.3177, 0.631, 0.369], ["O", "4e", 0.3844, 0.5701, 0.0724], ["O", "4e", 0.4489, 0.589, 0.6284]]}}, "values": {"volume_Å3_per_atom": 14.74, "density_g_per_cm3": 6.91, "formation_energy_eV_per_atom": -1.802, "cohesive_energy_eV_per_atom": 5.01, "band_gap_eV": 3.47, "least_direct_gap_eV": 3.6, "magnetic_order": "none"}, "measured": ["Measured at 294 K: a = 6.936 Å, b = 15.878 Å, c = 9.605 Å and β = 110.77° (Ruan et al., Journal of Solid State Chemistry, 2018; COD 1561146). The relaxed volume is 1.4% larger. In the measured cell, the relaxed fractional coordinates put every atom within 0.13 Å of its measured place."], "notes_on_the_results": {"notes": ["Relaxed Pb₄(BO₃)₂(SO₄): space group P2_1/c, 68 atoms in the primitive cell, 14.74 Å³ per atom, 6.91 g/cm³", "Neighbours: Pb1 has 7 O at 2.33 to 3.05 Å [1 more O at 3.28 Å]. Pb2 has 5 O at 2.31 to 2.94 Å [1 more O at 3.19 Å]. Pb3 has 6 O (3 at 2.29 to 2.45 and 3 at 2.76 to 2.96 Å) [1 more O at 3.09 Å]. Pb4 has 6 O at 2.44 to 3.02 Å [1 more O at 3.14 Å]. B1 and B2 have 3 O at 1.37 to 1.39 Å. S has 4 O (1 at 1.47, 1 at 1.48 and 2 at 1.49 Å). O1 has 1 B at 1.38 Å and 3 Pb (1 at 2.31, 1 at 2.66 and 1 at 2.97 Å). O2 and O8 have 1 S at 1.47 to 1.48 Å and 1 Pb at 2.76 to 2.94 Å (S–O–Pb 130 to 139°). O3 and O9 have 1 B at 1.38 to 1.39 Å and 2 Pb at 2.29 to 2.45 Å. O4 and O6 have 1 B at 1.38 to 1.39 Å and 3 Pb at 2.36 to 2.71 Å. O5 has 1 B at 1.37 Å and 3 Pb (1 at 2.33, 1 at 2.46 and 1 at 2.96 Å). O7 has 1 S at 1.49 Å and 2 Pb at 2.60 and 2.66 Å. O10 has 1 S at 1.49 Å and 3 Pb (1 at 2.71, 1 at 2.78 and 1 at 3.02 Å). The shortest Pb–B distance is 2.89 Å and Pb–Pb 3.60 Å.", "Formation energy: −1.802 eV per atom, from fcc Pb (space group Fm-3m), α-rhombohedral B (space group R-3m), orthorhombic S₈ (space group Fddd) and O₂ molecules.", "Magnetism: no moments survive from a start with parallel spins.", "Band gap (r²SCAN): 3.47 eV, indirect, from the zone-boundary point k = (0, 0.5, 0.5) to Γ. The least direct gap is 3.60 eV, at Γ. Spin–orbit coupling, which is left out, may narrow this gap. In our tests on 186 insulators with lead, pooled over methods from PBE and r²SCAN to hybrids and G₀W₀, it took 0.3 eV off the gap in the median, and up to 1.4. Here k is in the reciprocal axes of the conventional cell."]}, "run_times": {"this_calculation": ["The learned potential PET-MAD, first guess at the structure, which DFT may not use (68 atoms): 17 s on 4 vCPUs (Intel Xeon).", "VASP, r²SCAN single point (68 atoms, 6 k-points, spin-polarised, light settings): 23 min on 16 vCPUs (Intel Xeon).", "The learned potential PET-OMat, finite-difference Hessian to precondition DFT's relaxation, 2 runs (68 atoms): 18 to 24 s each on 4 vCPUs (Intel Xeon).", "VASP, r²SCAN relaxation (68 atoms, 6 k-points, 5 steps): 75 min on 16 vCPUs (AMD EPYC).", "VASP, r²SCAN relaxation (68 atoms, 24 k-points, 3 steps): 55 min on 32 vCPUs (Intel Xeon).", "VASP, r²SCAN single point with band energies (68 atoms, 12 k-points, bands at 74 k-points): 3.3 h on 16 vCPUs (AMD EPYC).", "Together these used 109 vCPU-hours."]}}